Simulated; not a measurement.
{"formula": "Ag3Au2Zn8", "space_group": "R-3m", "property": "electric field gradients and quadrupole couplings", "method": {"name": "r²SCAN", "program": "dft", "known_error": "These runs use's own PAW data, which differ from the ground state's."}, "notes": ["The gradients are for atoms at rest. Vzz is the tensor's principal value of largest size. A coupling is the size of eQVzz/h, for the isotope's tabulated quadrupole moment Q (Stone, IAEA, INDC(NDS)-0833, 2021). A site's number counts its element's sites in the structure's order.", "Spin–orbit coupling is left out, which can move the gradients at and beside Au. In our tests it moved some heavy elements' by next to nothing, and Bi's in Bi₂Se₃ by over half."], "caution": "Some of these results are doubtful; see the notes after them.", "values": {"sites": {"Ag1": {"Vzz_1e21_V_per_m2": 5.1, "asymmetry": 0.0}, "Ag2": {"Vzz_1e21_V_per_m2": -2.02, "asymmetry": 0.0}, "Au": {"Vzz_1e21_V_per_m2": -9.29, "asymmetry": 0.0, "Vzz_axis": "along c (towards a neighbouring Zn)", "isotope": "197Au", "quadrupole_coupling_size_MHz": 123, "highest_NQR_line_MHz": 61.4}, "Zn1": {"Vzz_1e21_V_per_m2": -6.02, "asymmetry": 0.0, "isotope": "67Zn", "quadrupole_coupling_size_MHz": 17.8, "highest_NQR_line_MHz": 5.33}, "Zn2": {"Vzz_1e21_V_per_m2": -5.73, "asymmetry": 0.64, "isotope": "67Zn", "quadrupole_coupling_size_MHz": 16.9, "highest_NQR_line_MHz": 4.75}}}, "structure": {"cell": {"a": 4.991, "c": 28.927}, "sites": [["Ag", "3a", 0, 0, 0], ["Ag", "6c", 0, 0, 0.1835], ["Au", "6c", 0, 0, 0.3605], ["Zn", "6c", 0, 0, 0.2747], ["Zn", "18h", 0.1656, 0.8344, 0.1038]], "relaxed_in": "r²SCAN", "starting_structure": "a calculated one from the Alexandria database"}, "ground_state": {"method": "r²SCAN", "program": "dft", "energy_above_hull_meV_per_atom": 89, "magnetic_order": "none"}, "notes_on_the_results": {"notes": ["By Löwdin's projections in the DFT code, Au's d orbitals hold 9.79 electrons, and dxy + dx²−y² − (dxz + dyz)/2 − dz² is +0.05, with z along the axis of Vzz. These counts move charge from anions to cations, so they compare only between sites with like neighbours, and to about 0.03 electron. A positive imbalance makes Vzz more positive, but uneven p orbitals, which aren't counted, often outweigh it.", "The gradient at Au is less sure than the known error says. Those of linear gold(I) were 11 to 38% too small, and those of square-planar gold(III) up to 1.9 mm/s off, most of all where the measured one is near zero.", "At Ag1, Ag2, Zn1 and Zn2, a coarser mesh of k-points may change the gradient by up to a quarter, or by 0.04 × 10²¹ V/m² where it is small."]}, "run_times": {"this_property": ["r²SCAN single point with electric field gradients (13 atoms, 1,323 k-points): 24 s on 4 vCPUs (AMD EPYC).", "r²SCAN single point with electric field gradients on a coarser k-mesh as a check (13 atoms, 400 k-points): 67 s on 4 vCPUs (Intel Xeon).", "r²SCAN single point (13 atoms, 400 k-points): 66 s on 4 vCPUs (Intel Xeon).", "Together these used 10 vCPU-minutes."]}}